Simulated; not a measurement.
{"formula": "V3W3Cr2", "space_group": "Immm", "property": "orbital make-up of the electronic states", "method": {"name": "r²SCAN, with Löwdin's projections of the states", "program": "our DFT code", "known_error": "In our tests on 61 crystals, our DFT code and VASP agreed within 0.05 eV on a centre and 1 point on a share nine times in ten, but another choice of orbitals often changes a share by 10 to 60% of itself, and typically moves a centre by 0.1 eV, or by 0.3 for an early metal's d and 0.7 for a metal's p."}, "notes": ["Our DFT code projects the states on free atoms' orbitals, made orthogonal by Löwdin's method, and our own script averages over energy, so counts and shares are approximate.", "A shell's centre is the mean energy of the middle 80% of its filled states, over all its element's atoms, and its marks are the means around their 10% and 90% points. Its count includes its share of the bonds, so a formally empty shell has one too.", "Energies are from the Fermi level, and states are counted down to −17 eV. A shell may have gaps between its marks, so its centre is a mean and needn't be a level. Weight in a distant band can pull a mark far out, and the centre too.", "Densities of states are of both spins, and are converged to about 5%, except beside narrow peaks and in dips. Those at the Fermi level are averaged over about 0.1 eV, so beside a steep edge they take in its tail.", "The rest of the states lies in shells that aren't named, such as most elements' outer s, or in no orbital, as between the atoms. Most metals' empty p shells aren't projected on, so their neighbours' counts and shares take in part of that weight.", "These states are calculated without spin–orbit coupling, which would split W 5d.", "The remaining notes are on the crystal's structure and ground state.", "r²SCAN puts the magnetic metals Cr, Fe and Co too low in energy beside many of their compounds, so one that has been made can seem unstable, most of all where that element is among its competing phases."], "caution": "The crystal's structure or ground state is in some doubt; see the notes after the results.", "values": {"filled_shells": {"V 3d": {"electrons_per_atom": 3.9, "centre_eV": -1.62, "lower_mark_eV": -3.8, "upper_mark_eV": -0.4}, "W 5d": {"electrons_per_atom": 5.0, "centre_eV": -2.55, "lower_mark_eV": -4.3, "upper_mark_eV": -0.8}, "Cr 3d": {"electrons_per_atom": 5.2, "centre_eV": -1.78, "lower_mark_eV": -3.7, "upper_mark_eV": -0.5}}, "states_at_the_fermi_level_per_eV_per_atom": 0.57, "mean_states_per_eV_per_atom_in_ranges_from_the_fermi_level": {"−1.5 to 0 eV": 1.34, "−0.3 to 0 eV": 0.76, "0 to 0.3 eV": 0.49, "0 to 1.5 eV": 0.63}, "shares_at_the_fermi_level_percent": {"V 3d": 42, "Cr 3d": 21, "W 5d": 19, "the rest": 17}, "states_at_the_fermi_level_per_eV_per_atom_of_its_element": {"V 3d": 0.64, "W 5d": 0.29, "Cr 3d": 0.49}}, "structure": {"cell": {"a": 4.242, "b": 4.297, "c": 12.145}, "sites": [["V", "2a", 0, 0, 0], ["V", "4j", 0.5, 0, 0.3718], ["W", "2c", 0.5, 0.5, 0], ["W", "4j", 0.5, 0, 0.1299], ["Cr", "4i", 0, 0, 0.2491]], "relaxed_in": "r²SCAN", "starting_structure": "a calculated one from the Alexandria database"}, "ground_state": {"method": "r²SCAN", "program": "our DFT code", "energy_above_hull_meV_per_atom": 65, "magnetic_order": "antiferromagnetic", "kind_of_order_is_decided_in_this_method": false}, "notes_on_the_results": {"notes": ["Within 1.5 eV of the Fermi level the density of states, per eV and atom and averaged over about 0.1 eV, is highest (1.75) at −0.85 eV. It stays above half of that from −2.53 to −0.23 eV, which reaches beyond those 1.5 eV. Within 1.5 eV of the Fermi level it is lowest (0.35) at +0.45 eV.", "The remaining notes are on the crystal's structure and ground state.", "The magnetic order is undecided, since the lowest states are too close to rank with confidence. DFT often gives a metal weak moments that the real one lacks, so this one's may not be real."]}, "run_times": {"this_property": ["Our DFT code, r²SCAN single point with density of states (16 atoms, 216 k-points, 1,440-point k-mesh for the density of states, spin-polarised): 82 s on 16 vCPUs (AMD EPYC)."]}}